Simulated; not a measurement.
{"formula": "Rb2IrBrCl5", "space_group": "I4mm", "property": "magnetic ground state among collinear orders", "method": {"name": "r²SCAN+rVV10", "program": "The DFT code, and the DFT code for spin–orbit coupling, in r²SCAN's locally collinear form", "known_error": "On oxides and halides that come out as metals without a U in our tests, it told rightly whether a magnet has a net moment or is an antiferromagnet in 25 of 44, and gave moments to 32 of 38 that have no magnetic order. Its competing phases and elements may have used any of our builds. Put on one zero, their energies agreed within 0.13 meV per atom in nine of ten, but about one magnetic run in fifty ended in another state."}, "notes": ["The moments are spins alone, and a site's is that within a sphere whose radius is about 0.4 of its atom's shortest bond. That holds only a third to three quarters of a 4d or 5d ion's spin.", "A label such as Cl1 counts that element's sites, in the structure's order.", "The values with spin–orbit coupling rest on a further run, with no atom moved and the spins started along c. All the others leave it out.", "The ground state's two gaps alone don't show whether spin–orbit coupling has inverted the bands.", "Without a U, r²SCAN+rVV10 can turn an insulating oxide or halide with moments into a metal.", "The magnetic orders were compared without spin–orbit coupling, which is strong on Ir, and can change which is lowest.", "r²SCAN+rVV10 can give a metal moments that are too large, or that the real one lacks, and can choose the wrong order."], "caution": "Some of these results are doubtful; see the notes after them.", "structure": {"cell": {"a": 7.014, "c": 9.76}, "sites": [["Rb", "4b", 0, 0.5, 0], ["Ir", "2a", 0, 0, 0.2489], ["Br", "2a", 0, 0, -0.0028], ["Cl", "2a", 0, 0, 0.4884], ["Cl", "8c", 0.235, 0.235, 0.249]], "relaxed_in": "r²SCAN+rVV10", "starting_structure": "a calculated one from the Alexandria database"}, "values": {"magnetic_order": "ferromagnetic", "kind_of_order_is_decided_in_this_method": false, "net_moment_μB_per_formula_unit": 1.0, "magnetisation_T": 0.049, "site_moments_μB": {"Ir": 0.51, "Br": 0.06, "Cl1": 0.05, "Cl2": 0.04}, "spin_polarisation_at_fermi_level_percent": -100, "whole_band_gap_of_the_insulating_spin_eV": 2.19, "with_spin_orbit": {"sizes_of_spin_moments_μB": {"Ir": 0.16}, "net_spin_moment_μB_per_formula_unit": 0.32}, "without_it_on_the_same_k_points": {"sizes_of_spin_moments_μB": {"Ir": 0.52}, "net_spin_moment_μB_per_formula_unit": 1.0}, "list_of_orders": [{"order": "parallel spins", "energy_meV_per_magnetic_atom": 0}, {"order": "spins opposed in 1/4 of the Ir–Ir pairs at 6.96 Å and 1/4 at 7.01 Å", "energy_meV_per_magnetic_atom": 2.7}, {"order": "spins opposed in half of the Ir–Ir pairs at 6.96 Å and half at 7.01 Å", "energy_meV_per_magnetic_atom": 7.6}, {"order": "spins opposed in half of the Ir–Ir pairs at 6.96 Å and all at 7.01 Å", "energy_meV_per_magnetic_atom": 39}, {"order": "spins opposed in all of the Ir–Ir pairs at 6.96 Å and none at 7.01 Å (0.4 μB on Ir)", "energy_meV_per_magnetic_atom": 41}]}, "ground_state": {"method": "r²SCAN+rVV10", "program": "The DFT code, and the DFT code for spin–orbit coupling, in r²SCAN's locally collinear form", "energy_above_hull_meV_per_atom": 4}, "notes_on_the_results": {"notes": ["By their coarse meshes of k-points, the list's energies can be several meV off.", "The polarisation is averaged over about 0.1 eV, and is negative since it favours the minority spin.", "The magnetic order is undecided, since the lowest states are too close to rank with confidence. One of them has opposed spins and no net moment, and the values are for another.", "This is the lowest state found from eight collinear starts. The list's distances and energies, per Ir, are from rougher runs with fewer k-points, on the structure relaxed from parallel spins. With the two compared states relaxed and with the full k-points, the best other state of short period (spins opposed in half of the pairs at 6.96 Å and half at 7.01 Å) lies 1.5 meV per Ir higher. An order that turns over less often, as with two layers up and two down, or unevenly, as with one spin in four, lies closer to parallel spins, at +0.8 meV per Ir with the full k-points, but isn't counted as the best other state. The list leaves out the state without moments, which lies at +57.", "The Ir ions lie on a symmetry axis and, by a rough count from the net moment, may have their d level partly filled. Uniform strains that split it led to no clearly lower state, but no run started from a Jahn–Teller distortion that alternates from ion to ion. So r²SCAN+rVV10 could have missed a gap that needs such a distortion, or an order of the orbitals or charges.", "It is a half-metal, with its gap in the majority spin.", "The run with the coupling has a gap of 0.07 eV, and the ground state has none without it, where one under 0.05 eV counts as none.", "With spin–orbit coupling, Ir's spin density can point many ways within each atom, and r²SCAN has no unique form for that. The run with it takes the locally collinear form, which follows the spin's direction at each point. The gap and Ir's spin can depend strongly on that choice, and on the code. The projected form, which is the DFT code's default and takes only the spin along one axis, tends to give narrower gaps, and the multicollinear form wider ones. None is known to be the most accurate.", "The integral of the spin density's size, whatever its direction, is 1.08 μB per formula unit with the coupling and 1.06 without it."]}}